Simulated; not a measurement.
{"formula": "Ce8TiS17", "space_group": "C2/m", "property": "a calculation that gave no result", "of": {"calculation": "a fit to the energies of spin orders", "settings": {"transition": "Néel"}}, "method": {"name": "a fit to the energies of spin orders, for the crystal as relaxed in r²SCAN", "program": "The DFT code for the ground state"}, "notes": ["The remaining notes are on the crystal's structure and ground state.", "r²SCAN leaves the 4f electron of trivalent Ce at the Fermi level, which can make an insulator a metal. A partly filled 4f shell has several states in r²SCAN, and a calculation can end in one that is up to 0.1 eV per atom above the lowest.", "Beside the open 4f shell of trivalent Ce, Eu or Yb, the gap in r²SCAN usually opens at the 4f levels, and was 4 to 8 times too narrow in our tests on five oxides.", "r²SCAN can choose the wrong magnetic order, or give one to a crystal that really has none."], "caution": "The crystal's structure or ground state is in some doubt; see the notes after the results.", "structure": {"cell": {"a": 13.394, "b": 8.578, "c": 10.578, "beta": 100.67}, "sites": [["Ce", "4i", 0.2067, 0, 0.4583], ["Ce", "4i", 0.3167, 0, 0.9776], ["Ce", "8j", 0.0584, 0.2464, 0.7037], ["Ti", "2a", 0, 0, 0], ["S", "2c", 0, 0, 0.5], ["S", "4i", 0.0596, 0, 0.2256], ["S", "4i", 0.2074, 0, 0.7206], ["S", "4i", 0.3021, 0, 0.2459], ["S", "4i", 0.4803, 0, 0.8305], ["S", "8j", 0.1274, 0.3022, 0.4669], ["S", "8j", 0.1288, 0.1897, 0.9714]], "relaxed_in": "r²SCAN", "starting_structure": "a guess, made by putting other elements into another crystal's structure, and relaxing or resizing it with learned potentials"}, "ground_state": {"method": "r²SCAN", "program": "dft", "energy_above_hull_meV_per_atom": 13, "magnetic_order": "antiferromagnetic"}, "notes_on_the_results": {"notes": ["Like atoms have unlike moments in this crystal, so its orders don't differ by their spins' directions alone.", "The remaining notes are on the crystal's structure and ground state.", "In its magnetic order, a distortion shifts atoms by up to 0.03 Å, which is averaged out in the structure that is given."]}}